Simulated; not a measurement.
{"formula": "BiSb3Te6", "space_group": "R3m", "property": "Bader charges", "method": {"name": "r²SCAN+rVV10, with Bader's analysis of the density", "program": "our DFT code", "known_error": "In our tests on over 100 crystals, our DFT code's and VASP's mean charges of an element differed by 0.01 e in the median, and by about 0.3 e at most, in perchlorates, where our DFT code's match a calculation with all the electrons."}, "notes": ["Sites are numbered by element in the order of the structure's list, and are given only where an element's atoms differ by 0.05 e or more.", "A Bader charge is not an oxidation state: in a salt it's usually smaller, and in an alloy it also counts how the atoms share the space.", "Our own script averages the atoms' charges, and gives any maximum of the density on a bond between two like atoms of a non-metal or metalloid to those atoms.", "The values leave out spin–orbit coupling.", "The remaining notes are on the crystal's structure and ground state.", "The ground state's two gaps alone don't show whether spin–orbit coupling has inverted the bands.", "Without spin–orbit coupling, the gap in r²SCAN+rVV10 of a compound of Pb, Bi or Po can be far wider than the real one, as it is in PbTe and Bi₂Te₃.", "With spin–orbit coupling a gap in r²SCAN+rVV10 is usually too narrow, unless the bands are inverted, so it needn't be nearer the real one than the gap without."], "values": {"mean_charges_e": {"Bi": 0.75, "Sb": 0.61, "Te": -0.43}, "charges_of_unlike_sites_e": {"Te1": -0.35, "Te2": -0.59, "Te3": -0.35, "Te4": -0.43, "Te5": -0.5, "Te6": -0.35}, "mean_basin_volumes_Å3": {"Bi": 26.9, "Sb": 25.8, "Te": 38.3}}, "structure": {"cell": {"a": 4.309, "c": 62.289}, "sites": [["Bi", "3a", 0, 0, 0], ["Sb", "3a", 0, 0, 0.1035], ["Sb", "3a", 0, 0, 0.5], ["Sb", "3a", 0, 0, 0.6017], ["Te", "3a", 0, 0, 0.1937], ["Te", "3a", 0, 0, 0.2999], ["Te", "3a", 0, 0, 0.4098], ["Te", "3a", 0, 0, 0.6949], ["Te", "3a", 0, 0, 0.8017], ["Te", "3a", 0, 0, 0.9081]], "relaxed_in": "r²SCAN+rVV10", "starting_structure": "a calculated one from the Materials Project"}, "ground_state": {"method": "r²SCAN+rVV10", "program": "our DFT code", "energy_above_hull_meV_per_atom": 0, "magnetic_order": "none"}, "run_times": {"this_property": ["Our DFT code, r²SCAN+rVV10 single point with Bader charges (10 atoms, 169 k-points): 65 s on 4 vCPUs (Intel Xeon)."]}}